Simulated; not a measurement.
{"formula": "K2Na4Ge2O7", "space_group": "P2_1", "property": "effective masses", "method": {"name": "r²SCAN without spin–orbit coupling or phonons, as the bare bands' conductivity masses, averaged over each edge's carriers at 300 K", "program": "The DFT code and BoltzTraP2 26.3.1", "known_error": "We have no test on bands as narrow as its holes', whose masses depend strongly on the functional, and whose real carriers often hop as small polarons, while in our tests the electrons' masses of 12 semiconductors were 8% off HSE06's."}, "notes": ["A carrier's mass is the harmonic mean over directions.", "The distance to the next band is the least at one k-point, among the states within 0.1 eV of the edge.", "A density-of-states mass gives the effective density of states at 300 K, and can lie under the conductivity mass where a band isn't parabolic.", "Values are capped at 50 mₑ. A heavier mass is only rough, and the interpolation's noise can make it far too light.", "Coordinates of k are in the reciprocal axes of the conventional cell.", "The remaining notes are on the crystal's structure and ground state.", "The gap in r²SCAN is typically 20 to 30% too narrow, by our tests."], "structure": {"cell": {"a": 5.981, "b": 29.154, "c": 5.982, "beta": 119.65}, "sites": [["K", "2a", 0.0188, 0, 0.2967], ["K", "2a", 0.1107, 0.3045, 0.3561], ["K", "2a", 0.1927, 0.6036, 0.5686], ["K", "2a", 0.4558, 0.3034, 0.0557], ["Na", "2a", 0.1661, 0.4219, 0.1281], ["Na", "2a", 0.1842, 0.1, 0.108], ["Na", "2a", 0.1998, 0.695, 0.9042], ["Na", "2a", 0.2219, 0.2014, 0.7086], ["Na", "2a", 0.2573, 0.9158, 0.7248], ["Na", "2a", 0.342, 0.5197, 0.3295], ["Na", "2a", 0.3617, 0.417, 0.7278], ["Na", "2a", 0.4052, 0.1949, 0.2995], ["Ge", "2a", 0.1864, 0.7546, 0.2968], ["Ge", "2a", 0.2365, 0.8661, 0.2995], ["Ge", "2a", 0.3219, 0.0091, 0.9367], ["Ge", "2a", 0.4513, 0.1104, 0.7669], ["O", "2a", 0.016, 0.9058, 0.2967], ["O", "2a", 0.0274, 0.9801, 0.7806], ["O", "2a", 0.0765, 0.2356, 0.9919], ["O", "2a", 0.1041, 0.8128, 0.3326], ["O", "2a", 0.1961, 0.7276, 0.5638], ["O", "2a", 0.2396, 0.5929, 0.1497], ["O", "2a", 0.2547, 0.8679, 0.0169], ["O", "2a", 0.2647, 0.0582, 0.7239], ["O", "2a", 0.2688, 0.139, 0.4732], ["O", "2a", 0.4177, 0.031, 0.2413], ["O", "2a", 0.446, 0.4733, 0.0712], ["O", "2a", 0.4503, 0.1445, 0.0087], ["O", "2a", 0.4592, 0.3748, 0.4302], ["O", "2a", 0.4749, 0.7495, 0.2927]], "relaxed_in": "r²SCAN", "starting_structure": "a calculated one from the Materials Project"}, "values": {"electron_mass_mₑ": 0.44, "electron_masses_by_direction_mₑ": {"along b": 0.42, "at 6° from [101]": 0.45, "at 6° from [10−1]": 0.46}, "electron_density_of_states_mass_mₑ": 0.44, "effective_density_of_conduction_states_at_300_K_per_cm3": 7.3e+18, "conduction_bottom_at": "Γ", "distance_to_the_next_conduction_band_eV": 0.05, "hole_mass_mₑ": 34, "hole_masses_by_direction_mₑ": {"at 3° from [101]": 15, "at 3° from [10−1]": "over 50", "along b": "over 50"}, "hole_density_of_states_mass_mₑ": 21, "effective_density_of_valence_states_at_300_K_per_cm3": 2.5e+21, "valence_top_at": "near k = (0.27, 0, 0.26)", "distance_to_the_next_valence_band_eV": 0.0}, "ground_state": {"method": "r²SCAN", "program": "dft", "energy_above_hull_meV_per_atom": 2, "magnetic_order": "none"}, "notes_on_the_results": {"notes": ["Holes, whose edge lies at a point near k = (0.27, 0, 0.26): 15.2 mₑ at 3° from [101], 63 at 3° from [10−1] and 150 along b, with a harmonic mean of 34.1. Their density-of-states mass, with all bands and valleys, is 21.4 mₑ. Two bands meet at the edge, to within 5 meV."]}, "run_times": {"this_property": ["r²SCAN single point with band energies, 7 runs (60 atoms, 16 k-points): from 20 s (bands at 1 k-point) to 7.8 min (bands at 320 k-points) on 16 vCPUs, summing to 22 min.", "BoltzTraP2, band interpolation and Boltzmann transport (60 atoms, 30 bands, 471 irreducible k-points): 13 s on 4 vCPUs (Intel Xeon).", "Together these used 5.8 vCPU-hours."]}}